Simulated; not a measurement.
{"formula": "Mg2NbN3", "space_group": "C2/m", "property": "large polarons", "method": {"name": "r²SCAN, by Fröhlich's model and Feynman's solution of it, from the band masses, the Born charges and the vibrations at Γ", "program": "dft", "known_error": "In our tests on six simple semiconductors and halides, the electrons' coupling lay within 20% of the value that follows from measurements in five (listed by Devreese, arXiv:cond-mat/0004497) and was half of it in CuCl (whose measured phonon we took from memory), and holes, edges of d or f bands and compounds of Pb, Bi or Po weren't tested."}, "notes": ["Masses are in electron masses, at the polar phonons' energy from each band edge, and α is the Fröhlich coupling. The model leaves out short-range forces, which can trap a carrier whatever its α.", "Here k is in the reciprocal vectors of the cell that is given.", "The remaining notes are on the crystal's structure and ground state.", "The gap in r²SCAN is typically 20 to 30% too narrow, by our tests."], "caution": "Some of these results are doubtful; see the notes after them.", "values": {"electron_frohlich_coupling": null, "electron_polaron_binding_meV": null, "electron_polaron_mass_m_e": null, "hole_frohlich_coupling": null, "hole_polaron_binding_meV": null, "hole_polaron_mass_m_e": null, "mean_longitudinal_polar_phonon_meV": null}, "structure": {"cell": {"a": 5.356, "b": 9.261, "c": 5.347, "beta": 109.67}, "sites": [["Mg", "2a", 0, 0, 0], ["Mg", "2d", 0, 0.5, 0.5], ["Mg", "4g", 0, 0.3368, 0], ["Nb", "4h", 0, 0.1682, 0.5], ["N", "4i", 0.2322, 0, 0.7388], ["N", "8j", 0.2484, 0.1738, 0.2666]], "relaxed_in": "r²SCAN", "starting_structure": "a calculated one from the Materials Project"}, "ground_state": {"method": "r²SCAN", "program": "dft", "energy_above_hull_meV_per_atom": 17, "magnetic_order": "none"}, "notes_on_the_results": {"notes": ["A vibration at Γ is imaginary, at 82i cm⁻¹, so the crystal would distort. That vibration's kinetic energy is 97% Nb.", "ε∞ is 8.35. What follows is for the undistorted crystal, and leaves out any vibration that stays imaginary with the long wave's own field. By the others, 1/ε∞ − 1/ε₀, as a mean over directions, is 0.112. The longitudinal polar modes that screen most lie between 25 and 89 meV. One mean stands for them only roughly. Of all this, only ε∞ counts as a value.", "Electrons, at the zone-boundary point k = (0, 1, 0): the conductivity mass is 0.44, and α uses ⟨√m⟩² = 0.48. Summed over the polar modes, α is 1.10, and with a mean phonon of 72 meV the length √(ħ/2mω) is 10.5 Å. The polaron is bound by 80.4 meV, and its mass is 0.55. With the band's anisotropy, the coupling is taken to add to the polaron's mass as α = 1.21 would in a round band. By direction and band, the masses run from about 0.33 to 1.2 or more, so one mass stands for them only roughly. None of these numbers for the electrons counts as a value, since the crystal would distort.", "Holes, at Γ: the conductivity mass is 0.74, and α uses ⟨√m⟩² = 0.76, over 2 bands. Summed over the polar modes, α is 1.39, and with a mean phonon of 72 meV the length √(ħ/2mω) is 8.3 Å. The polaron is bound by 102 meV, and its mass is 0.98. With the band's anisotropy, the coupling is taken to add to the polaron's mass as α = 1.53 would in a round band. By direction and band, the masses run from about 0.25 to 2.4 or more, so one mass stands for them only roughly. None of these numbers for the holes counts as a value, since the crystal would distort.", "With so narrow a calculated gap, ε∞ and a light band's mass can be far off, and the polarons' values with them.", "The remaining notes are on the crystal's structure and ground state.", "The crystal lies 17 meV per atom above another structure of this formula, one from the Materials Project in space group C2/c."]}, "run_times": {"this_property": ["r²SCAN DFPT Γ-point phonons, permittivity and Born charges with their ground state (12 atoms, 5×5×5 k-mesh, further k-points of its own for the field's response): 42 s on 16 vCPUs (Intel Xeon).", "r²SCAN single point with band energies, 2 runs (12 atoms, 80 k-points, bands at 105 k-points): 14 s each on 4 vCPUs (Intel Xeon).", "Together these used 13 vCPU-minutes."]}}